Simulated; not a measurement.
{"formula": "Eu2GeB2O8", "space_group": "Pbcn", "property": "surface energy and band edges", "of": {"face": "(0 0 1)", "termination": "B, with half a plane of Ge at 0.43 Å, 2 O at 0.55 Å and O at 1.85 Å beneath it as cut"}, "method": {"name": "r²SCAN on a slab, with HSE06 for the band edges that are marked so", "program": "dft", "known_error": "Magnets with a gap are untested, and on ten faces of other crystals ionisation energies were on average 0.8 eV too low in r²SCAN and 0.4 eV off in HSE06, and up to 1.7 and 1.1 too low."}, "notes": ["The cut parts groups that share a corner in the crystal, and leaves the bridging O on only one of them. Such a face may bond again in a way that wasn't found, and lie much lower.", "The slab was started in the crystal's magnetic order, and no other was tried at the face.", "Its f electrons can settle in other orbitals than the crystal's, which isn't checked directly. In our tests that moved a metal's surface energy by about 0.1 J/m², and made an oxide's far too high.", "The band edges are the crystal's own, and leave out the face's states in the gap.", "The moments are sizes, for each element's outermost atoms, however deep those lie. Each is within a sphere whose radius is about 0.4 of its atom's shortest bond, so a change in that bond at the face changes the value by that alone.", "The cut isn't flat, but goes round some atoms.", "The slab's atoms weren't shaken in DFT, so any distortion that orders the orbitals at the face may have been missed. In our tests with a U on six faces whose ions have a choice of orbitals, shaking lowered two surface energies, by 12 and 23%.", "The slab is bare and stoichiometric. A learned potential (PET-OMat) chose its cut and starting positions, from which r²SCAN relaxed it, with its middle held. A reconstruction may have been missed.", "The remaining notes are on the crystal's structure and ground state.", "r²SCAN puts Eu's filled 4f levels too high, which narrows the gap of a compound of divalent Eu or closes it, and its volume can be 5% too small. It also binds trivalent Eu too weakly, by about 0.6 eV for each Eu atom beyond its usual error, in our test against measurement.", "Beside the open 4f shell of trivalent Ce, Eu or Yb, the gap in r²SCAN usually opens at the 4f levels, and was 4 to 8 times too narrow in our tests on five oxides.", "r²SCAN can choose the wrong magnetic order, or give one to a crystal that really has none."], "caution": "Some of these results are doubtful; see the notes after them.", "values": {"surface_energy_J_per_m2": 1.52, "ionisation_energy_eV": 6.95, "electron_affinity_eV": 6.65, "ionisation_energy_hse06_eV": 8.92, "electron_affinity_hse06_eV": 5.78, "gap_at_face_eV": 0.17, "filled_surface_states_above_valence_top_eV": 0.13, "tensile_surface_stress_averaged_over_directions_N_per_m": -1.2, "outer_atoms_move_out_from_slab_middle_A": {"B": 0.22}, "moment_within_spheres_of_topmost_atoms_μB": {"Eu": 5.96}, "their_moment_within_spheres_in_the_crystal_μB": {"Eu": 5.97}}, "structure": {"cell": {"a": 13.538, "b": 4.449, "c": 9.417}, "sites": [["Eu", "8d", 0.1405, 0.036, 0.0273], ["Ge", "4c", 0, 0.5769, 0.25], ["B", "8d", 0.2007, 0.4681, 0.2954], ["O", "8d", 0.0049, 0.2036, 0.9012], ["O", "8d", 0.1064, 0.3457, 0.2339], ["O", "8d", 0.1938, 0.4624, 0.4481], ["O", "8d", 0.2172, 0.2221, 0.74]], "relaxed_in": "r²SCAN", "starting_structure": "a measured one from the Crystallography Open Database", "slab": {"atoms": 156, "thickness_A": 28.3, "surface_cell": {"a": 4.45, "b": 13.54, "gamma": 90.0}}}, "ground_state": {"method": "r²SCAN", "program": "dft", "energy_above_hull_meV_per_atom": 9, "magnetic_order": "ferromagnetic"}, "notes_on_the_results": {"notes": ["Relaxing forms new Ge–O bonds of 1.83 Å in place of severed ones.", "It moves O atoms by up to 2.2 Å, so the values are of a face that has rearranged, and may no longer end as it was cut.", "HSE06 changes the step in potential across the face by 0.8 eV, far more than usual, so its band edges are less sure.", "The cut breaks 6.6 B–O (1.44 Å) and 6.6 Ge–O (1.73 to 1.78 Å) bonds per nm², for the two new faces together.", "The remaining notes are on the crystal's structure and ground state.", "Its Eu has a moment of about 6 μB, which marks it as trivalent, or nearly so. The real trivalent ion has no moment in its ground state, since its orbital moment, which is left out here, cancels its spin. r²SCAN also puts its one empty majority-spin 4f level at or just above the Fermi level, which closes any real gap or makes it far too narrow."]}, "run_times": {"this_property": ["The learned potential PET-OMat, first guess at the structure, which DFT may not use (52 atoms): 13 s on 4 vCPUs (AMD EPYC).", "The learned potential PET-OMat, screening and relaxations of candidate slabs, 6 runs: from 10 s (at most 96 atoms) to 17 min (at most 200 atoms, 11 faces) on 16 vCPUs, summing to 27 min.", "r²SCAN relaxation in a fixed cell, 6 runs (spin-polarised, cell with vacuum): from 1.9 min (52 atoms, 15 k-points, 8 steps) to 20 min (260 atoms, 6 k-points, 6 steps) on 16 vCPUs (Intel Xeon), summing to 57 min.", "r²SCAN relaxation in a fixed cell (156 atoms, 27 k-points, spin-polarised, cell with vacuum, 8 steps): 22 min on 32 vCPUs (Intel Xeon).", "r²SCAN single point, 10 runs (spin-polarised): from 43 s (52 atoms, 8 k-points, cell with vacuum) to 13 min (104 atoms, 52 k-points, cell with vacuum) on 16 vCPUs, summing to 47 min.", "r²SCAN single point (156 atoms, 52 k-points, spin-polarised, cell with vacuum): 21 min on 32 vCPUs (Intel Xeon).", "r²SCAN single point with band energies, 4 runs (spin-polarised): from 24 s (52 atoms, 20 k-points, bands at 1 k-point) to 19 min (260 atoms, 6 k-points, bands at 12 k-points, cell with vacuum) on 16 vCPUs (Intel Xeon), summing to 29 min.", "r²SCAN single point with band energies (156 atoms, 52 k-points, bands at 26 k-points, spin-polarised, cell with vacuum): 40 min on 32 vCPUs (Intel Xeon).", "HSE06 single point with band energies (52 atoms, 20 k-points, bands at 3 k-points, spin-polarised): 2.9 min on 32 vCPUs (Intel Xeon).", "HSE06 single point (52 atoms, 8 k-points, spin-polarised, cell with vacuum): 9.1 min on 16 vCPUs (Intel Xeon).", "HSE06 single point (104 atoms, 10 k-points, spin-polarised, cell with vacuum): 38 min on 32 vCPUs (Intel Xeon).", "Together these used 111 vCPU-hours.", "These runs were for 3 cuts of its faces together."]}}